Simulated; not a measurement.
{"formula": "Mg3In4Bi", "space_group": "C2/m", "property": "orbital make-up of the electronic states", "method": {"name": "r²SCAN, with Löwdin's projections of the states", "program": "our DFT code", "known_error": "In our tests on 61 crystals, our DFT code and VASP agreed within 0.05 eV on a centre and 1 point on a share nine times in ten, but another choice of orbitals often changes a share by 10 to 60% of itself, and typically moves a centre by 0.1 eV, or by 0.3 for an early metal's d and 0.7 for a metal's p."}, "notes": ["Our DFT code projects the states on free atoms' orbitals, made orthogonal by Löwdin's method, and our own script averages over energy, so counts and shares are approximate.", "A shell's centre is the mean energy of the middle 80% of its filled states, over all its element's atoms, and its marks are the means around their 10% and 90% points. Its count includes its share of the bonds, so a formally empty shell has one too.", "Energies are from the Fermi level, and states are counted down to −17 eV. A shell may have gaps between its marks, so its centre is a mean and needn't be a level. Weight in a distant band can pull a mark far out, and the centre too.", "Densities of states are of both spins, and are converged to about 5%, except beside narrow peaks and in dips. Those at the Fermi level are averaged over about 0.1 eV, so beside a steep edge they take in its tail.", "The rest of the states lies in shells that aren't named, such as most elements' outer s, or in no orbital, as between the atoms. Most metals' empty p shells aren't projected on, so their neighbours' counts and shares take in part of that weight.", "These states are calculated without spin–orbit coupling, which would split Bi 6p and In 5p."], "structure": {"cell": {"a": 21.524, "b": 3.363, "c": 5.445, "beta": 89.16}, "sites": [["Mg", "2a", 0, 0, 0], ["Mg", "4i", 0.1282, 0, 0.588], ["In", "4i", 0.2507, 0, 0.2516], ["In", "4i", 0.3757, 0, 0.9186], ["Bi", "2d", 0, 0.5, 0.5]], "relaxed_in": "r²SCAN", "starting_structure": "a calculated one from the Alexandria database"}, "values": {"filled_shells": {"In 5s": {"electrons_per_atom": 1.4, "centre_eV": -4.97, "lower_mark_eV": -8.4, "upper_mark_eV": -1.1}, "In 5p": {"electrons_per_atom": 2.3, "centre_eV": -3.27, "lower_mark_eV": null, "upper_mark_eV": -0.6}, "Bi 6s": {"electrons_per_atom": 1.9, "centre_eV": -11.1, "lower_mark_eV": -12.4, "upper_mark_eV": -5.3}, "Bi 6p": {"electrons_per_atom": 3.8, "centre_eV": -3.16, "lower_mark_eV": -5.8, "upper_mark_eV": -0.8}}, "states_at_the_fermi_level_per_eV_per_atom": 0.43, "mean_states_per_eV_per_atom_in_ranges_from_the_fermi_level": {"−1.5 to 0 eV": 0.39, "−0.3 to 0 eV": 0.39, "0 to 0.3 eV": 0.44, "0 to 1.5 eV": 0.44}, "shares_at_the_fermi_level_percent": {"In 5p": 46, "In 5s": 17, "Bi 6p": 14, "Bi 6s": 1, "the rest": 21}, "states_at_the_fermi_level_per_eV_per_atom_of_its_element": {"In 5s": 0.15, "In 5p": 0.4, "Bi 6s": 0.03, "Bi 6p": 0.5}}, "ground_state": {"method": "r²SCAN", "program": "our DFT code", "energy_above_hull_meV_per_atom": 93, "magnetic_order": "none"}, "notes_on_the_results": {"notes": ["Part of In 5p lies far down, among the s bands, which pull its lower mark down to −7.4 eV, so that isn't given as a value.", "Within 1.5 eV of the Fermi level the density of states, per eV and atom and averaged over about 0.1 eV, is highest (0.50) at +1.40 eV. Within 1.5 eV of the Fermi level it is lowest (0.34) at −1.05 eV."]}, "run_times": {"this_property": ["Our DFT code, r²SCAN single point with density of states (8 atoms, 847 k-points, 4,800-point k-mesh for the density of states): 83 s on 16 vCPUs (AMD EPYC)."]}}